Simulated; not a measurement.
{"formula": "GdGaI", "space_group": "P-3m1", "property": "band gap", "method": {"name": "HSE06, without phonons or spin–orbit coupling", "program": "dft", "known_error": "In our tests HSE06 left no gap in two magnets that are measured to have one of about 1 eV or more."}, "notes": ["The calculation keeps the crystal's symmetry, so it could miss a gap that needs orbitals or charges to order, or atoms to pair.", "The remaining notes are on the crystal's structure and ground state.", "Without a U, r²SCAN+rVV10 can turn an insulating oxide or halide with moments into a metal."], "caution": "The crystal's structure or ground state is in some doubt; see the notes after the results.", "values": {"band_gap_eV": 0.0}, "structure": {"cell": {"a": 4.187, "c": 11.518}, "sites": [["Gd", "2c", 0, 0, 0.1763], ["Ga", "2d", "1/3", "2/3", 0.0279], ["I", "2d", "1/3", "2/3", 0.6484]], "relaxed_in": "r²SCAN+rVV10", "starting_structure": "a calculated one from the Materials Project"}, "ground_state": {"method": "r²SCAN+rVV10", "program": "dft", "energy_above_hull_meV_per_atom": 0, "band_gap_eV": 0.0, "band_gap_with_spin_orbit_eV": 0.0, "magnetic_order": "antiferromagnetic"}, "notes_on_the_results": {"notes": ["The valence and conduction bands overlap, by at least 0.06 eV.", "The remaining notes are on the crystal's structure and ground state.", "r²SCAN+rVV10 can choose the wrong magnetic order in a metal."]}, "run_times": {"this_property": ["HSE06 single point with band energies (12 atoms, 48 k-points, bands at 5 k-points, spin-polarised): 70 s on 16 vCPUs (AMD EPYC).", "HSE06 single point with band energies (12 atoms, 48 k-points, bands at 5 k-points, spin-polarised): 45 s on 32 vCPUs (AMD EPYC).", "PBEsol+U single point, 2 runs (12 atoms, 10 k-points, spin-polarised): 7 s each on 4 vCPUs (AMD EPYC).", "PBEsol+U search for the lowest filling of the orbitals (12 atoms, 10 k-points, spin-polarised, light settings): 38 s on 4 vCPUs (AMD EPYC).", "Together these used 46 vCPU-minutes."]}}